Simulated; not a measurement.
{"formula": "MoTe2", "space_group": "R3m", "property": "spontaneous polarisation and its reversal", "method": {"name": "r²SCAN+rVV10, with a search for a non-polar structure from which the Berry phase could be followed, at 0 K", "program": "The DFT code, with our own scripts for that search", "known_error": "In our tests on eight crystals a second program repeated the reference's energy within about 4 meV per atom, but those references all had sound paths to their crystals, and lay less than 200 meV per atom above them."}, "notes": ["The reference was relaxed with its symmetry held, and is given with its own axes, origin and order of sites.", "The values leave out spin–orbit coupling.", "The remaining notes are on the crystal's structure and ground state.", "Without spin–orbit coupling, a narrow gap in r²SCAN+rVV10 of a compound of Sb, Te, Hg or Tl can be too wide as well as too narrow."], "caution": "Some of these results are doubtful; see the notes after them.", "values": {"spontaneous_polarisation_μC_per_cm2": null, "switching_barrier_upper_bound_meV_per_atom": null, "polar_well_depth_upper_bound_meV_per_atom": null, "ideal_switching_field_upper_bound_MV_per_cm": null, "reference_energy_above_the_crystal_meV_per_atom": 169, "reference_structure": {"space_group": "R-3m", "cell": {"a": 3.503, "c": 21.187}, "sites": [["Mo", "3a", 0, 0, 0], ["Te", "6c", 0, 0, 0.2465]]}}, "structure": {"cell": {"a": 3.546, "c": 21.336}, "sites": [["Mo", "3a", 0, 0, 0], ["Te", "3a", 0, 0, 0.2494], ["Te", "3a", 0, 0, 0.4174]], "relaxed_in": "r²SCAN+rVV10", "starting_structure": "a calculated one from the Alexandria database"}, "ground_state": {"method": "r²SCAN+rVV10", "program": "dft", "energy_above_hull_meV_per_atom": 0, "magnetic_order": "none"}, "notes_on_the_results": {"notes": ["No polarisation or barrier is given. The reference is a non-polar structure halfway to the reversed crystal, but it has no gap, or one under 0.15 eV, in r²SCAN+rVV10 (whose gaps are usually too narrow). Each atom is taken straight to a nearby place of its kind in the reversed copy, so routes on which a group turns far, and most on which layers slide, aren't tried.", "With no path to it, a reference this high says little of how firmly the crystal is polar, and no depth is given for the polar well."]}, "run_times": {"this_property": ["r²SCAN+rVV10 relaxation (3 atoms, 256 k-points, 12 steps): 17 s on 4 vCPUs (AMD EPYC).", "r²SCAN+rVV10 relaxation, 2 runs (3 atoms): 7 s (540 k-points, 6 steps) and 19 s (2,888 k-points, 4 steps) on 16 vCPUs (AMD EPYC).", "Together these used 8.1 vCPU-minutes."]}}